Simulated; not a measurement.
{"formula": "Ba3Sc4O9", "space_group": "R-3m", "property": "point defect", "of": {"defect": "K on Ba's site", "site": ["Ba", "6c", 0, 0, 0.4211]}, "method": {"name": "DD-RSH-CAM supercell at one k-point, with the atoms held where r²SCAN left them after a search in PBEsol, and corrected for its size", "program": "VASP 6.6.1, with our DFT code for the band gap and the permittivities, and pydefect 0.10.1 for the correction", "known_error": "Four deep acceptors' levels were 0.4 to 1.2 eV deeper than measured."}, "notes": ["This K has no valence electron left to give once the defect's charge is −1, so at +1 the further holes are on the host's atoms, some of which may have formed a new bond. Only the nearest neighbours are listed, so longer bonds may be left out.", "The remaining notes are on the crystal's structure and ground state.", "The gap in r²SCAN is typically 20 to 30% too narrow, by our tests."], "caution": "Some of these results are doubtful; see the notes after them.", "values": {"host_band_gap_eV": 6.1, "stable_charges": [1, 0, -1], "further_charges_may_be_stable": true, "transition_levels": [{"charges": "+1/0", "above_valence_band_eV": 0.94, "below_conduction_band_eV": 5.16}, {"charges": "0/-1", "above_valence_band_eV": 1.19, "below_conduction_band_eV": 4.92}]}, "structure": {"cell": {"a": 5.789, "c": 23.816}, "sites": [["Ba", "3a", 0, 0, 0], ["Ba", "6c", 0, 0, 0.4211], ["Sc", "6c", 0, 0, 0.1577], ["Sc", "6c", 0, 0, 0.2821], ["O", "9e", 0.5, 0, 0], ["O", "18h", 0.1614, 0.8386, 0.7769]], "relaxed_in": "r²SCAN", "starting_structure": "a calculated one, made by putting other elements into a structure from the Materials Project or the Crystallography Open Database and relaxing it with the learned potential PET-OMat"}, "ground_state": {"method": "r²SCAN", "program": "our DFT code", "energy_above_hull_meV_per_atom": 0, "magnetic_order": "none"}, "notes_on_the_results": {"notes": ["Charges from +1 to −1 were calculated, in a supercell of 64 atoms whose images lie 10.4 Å apart. There, at one mean-value k-point, away from Γ, VASP relaxed eight defect structures with PBEsol, and then, with r²SCAN, the best at each charge that the defect held. A relaxation stops, often at its first step in the second functional, once it is predicted to gain under 4 meV more in the first or 8 meV in the second, and that gain is counted. One that runs out of steps may have up to 50 meV left. The size correction (after Kumagai and Oba) uses a static permittivity of 24 to 31 by axis. Of two sites it is on the one that is lowest at a charge of −1, by 0.22 eV in PBEsol. Its other charges were started only there, and on another site its levels may differ.", "VASP then ran DD-RSH-CAM on three of the defect's structures and on the perfect cell, with the atoms held. Those are the states that were stable in r²SCAN or might become so, and the hybrid hasn't tested any other charge. The valence-band top is the perfect cell's highest level, moved by r²SCAN's step from its k-point to the true top, and the gap of 6.1 eV is DD-RSH-CAM's by our DFT code. DD-RSH-CAM's share of exact exchange falls from 100% at short range to 23% at long range, which is the inverse of the crystal's electronic permittivity, and is half way between at 0.3 Å.", "As the Fermi level rises through the gap, the defect's charge goes from +1 to 0, then −1. (+1/0) lies 0.94 eV above the valence-band top and 5.16 eV below the conduction-band bottom. (0/−1) lies 1.19 eV above the valence-band top and 4.92 eV below the conduction-band bottom.", "Counting from the valence-band top, the study from r²SCAN's energies, in HSE06's gap of 5.0 eV, has (0/−1) at 0.58 eV. That puts (0/−1) 4.38 eV below HSE06's conduction-band bottom. That study's energy at a charge of 0 isn't plain r²SCAN's, whose self-interaction tends to spread a carrier. The trapped hole's energy is taken from its orbital, as calculated in the same structure without that carrier.", "At a charge of −1, it has 9 O at 2.76 to 3.00 Å and 1 Sc at 3.31 Å, where Ba had 9 O at 2.68 to 2.94 Å and 1 Sc at 3.31 Å. At a charge of 0, with one unpaired electron and 87% of the atoms' spin on two O, it has 9 O at 2.74 to 3.03 Å and 1 Sc at 3.30 Å, where Ba had 9 O at 2.68 to 2.94 Å and 1 Sc at 3.31 Å. At a charge of +1, it has 7 O at 2.57 to 2.87 Å, where Ba had 9 O at 2.68 to 2.94 Å (of which 2 O are now 3.21 Å away), and lies 0.3 Å off the site, and 2 O atoms have moved 0.7 to 0.8 Å off their sites.", "At a charge of +1, DD-RSH-CAM leaves a force of 1.1 eV/Å, net of any in the perfect cell, on an atom, so that state might gain up to some tenths of an eV by relaxing. With self-interaction taken out, the study in r²SCAN traps a hole 0.58 eV from the valence-band top, at a charge of 0. Methods can differ by half an eV or more on such a carrier, even on one structure.", "No starting structure put a second hole into the first one's distortion, so a state with two may lie lower than any here, which would deepen its level or add one.", "In the study in r²SCAN, the last hole at a charge of +1 is bound hardly more deeply, if at all, than one that traps itself in the perfect crystal, which gains 0.41 eV with its self-interaction avoided. So it may belong or pass to the host, and that charge may not be stable. In our tests on nine oxides of Zn, Cd or main-group metals, DD-RSH-CAM's gap was always wider than the measured one, by 0.7 eV on average. So this gap may be too wide, and levels may lie nearer one edge or both than is given."]}, "run_times": {"this_property": ["Our DFT code, r²SCAN DFPT permittivity and Born charges with their ground state (16 atoms, 49 k-points, further k-points of its own for the field's response): 9 s on 16 vCPUs (AMD EPYC).", "Our DFT code, RPA@r²SCAN dielectric matrix at one q-point with its ground state (16 atoms, 4 k-points, 961 empty bands, 150 eV screening cutoff): 15 s on 16 vCPUs (AMD EPYC).", "Our DFT code, DD-RSH-CAM single point (16 atoms, 25 k-points): 34 s on 16 vCPUs (AMD EPYC).", "Our DFT code, DD-RSH-CAM's screened stand-in single point with band energies (16 atoms, 25 k-points, bands at 4 k-points): 68 s on 16 vCPUs (AMD EPYC).", "Our DFT code, r²SCAN single point (16 atoms, 49 k-points): 5 s on 4 vCPUs (AMD EPYC).", "Our DFT code, HSE06 single point with band energies (16 atoms, 25 k-points, bands at 4 k-points): 52 s on 16 vCPUs (AMD EPYC).", "Our DFT code, r²SCAN single point with band energies (16 atoms, 108 k-points, bands at 4 k-points): 9 s on 4 vCPUs (AMD EPYC).", "Our DFT code, r²SCAN DFPT Γ-point phonons, permittivity and Born charges with their ground state (16 atoms, 49 k-points, further k-points of its own for the field's response): 27 s on 16 vCPUs (AMD EPYC).", "pydefect, finite-size charge corrections, 16 runs: 2 to 6 s each on 4 vCPUs, summing to 37 s.", "Its runs, timed or not, include those on the perfect crystal, and the semilocal search for the defect's structures."]}}